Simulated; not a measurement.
{"formula": "BaMg5Sb4", "space_group": "P-3m1", "property": "lattice thermal conductivity", "of": {"temperature_K": 600}, "method": {"name": "the phonons' Boltzmann equation with three-phonon, four-phonon and isotope scattering, and wave-like tunnelling between branches, on forces from r²SCAN+rVV10", "program": "The DFT code, phono3py 4.13 and FourPhonon 1.3, with our own scripts for the force constants", "known_error": "In our tests near 300 K, some in PBEsol, crystals that were too anharmonic for this method or had imaginary modes came out at 0.3 to 4 times the measured value."}, "notes": ["Ba and Mg are ordered here on sites with like surroundings, over which a real sample may mix them at random. The conductivity is the ordered model's. Scattering by disorder is left out, so the disordered alloy's may be several times lower, above all where it mixes unlike masses.", "An element's sites are numbered in the order in which the structure lists them.", "Wavevectors q are in the reciprocal axes of the conventional cell.", "The values leave out spin–orbit coupling.", "The remaining notes are on the crystal's structure and ground state.", "Without spin–orbit coupling, a narrow gap in r²SCAN+rVV10 of a compound of Sb, Te, Hg or Tl can be too wide as well as too narrow.", "With spin–orbit coupling a gap in r²SCAN+rVV10 is usually too narrow, so it needn't be nearer the real one than the gap without."], "caution": "Some of these results are doubtful; see the notes after them.", "structure": {"cell": {"a": 4.663, "c": 15.392}, "sites": [["Ba", "1a", 0, 0, 0], ["Mg", "1b", 0, 0, 0.5], ["Mg", "2d", "1/3", "2/3", 0.2043], ["Mg", "2d", "1/3", "2/3", 0.6674], ["Sb", "2d", "1/3", "2/3", 0.3939], ["Sb", "2d", "1/3", "2/3", 0.8554]], "relaxed_in": "r²SCAN+rVV10", "starting_structure": "a calculated one, made by putting other elements into a structure from the Materials Project or the Crystallography Open Database and relaxing it with the learned potential PET-OMat"}, "values": {"conductivity_W_per_m_K": null}, "ground_state": {"method": "r²SCAN+rVV10", "program": "dft", "energy_above_hull_meV_per_atom": 12, "magnetic_order": "none"}, "notes_on_the_results": {"notes": ["The conductivity isn't settled, since in displacements as large as thermal motion's at 600 K the cubic forces are 31.6% of the harmonic ones, and we trust force constants of the lattice at rest only up to 30%. The fitted force constants give no imaginary phonon.", "Its phonons' widths are on average 12.1% of their frequencies, where we trust this perturbation theory only up to 8%. Without four-phonon scattering, whose calculated rates are unsure once they are so high, the mean width would be 6.4%. The solution itself came to 0.68 W/(m K), as a mean over directions. That and the figures below may be far off, and count as no values. In our tests, crystals that were too anharmonic mostly came out at 0.4 to 0.9 times their measured conductivities, but CuI at 4 times. The force constants were fitted to the forces in 96 randomly displaced supercells, with Born charges found by perturbation theory with r²SCAN.", "By direction, the solution came to 0.65 W/(m K) in the plane of a and b, and 0.75 along c.", "The heat capacity is 1.41 MJ/(m³ K). In displacements as large as classical thermal motion's, the cubic forces are 32% of the harmonic ones. The strongest bonds set that figure, which says little of a loosely held atom. Over all the modes, most of which carry little heat, the phonons' widths are on average 12.1% of their frequencies, and would be 6.4% without four-phonon scattering. Four-phonon collisions make 27% of the scattering of those that carry the heat.", "Half of the heat is carried by phonons below 50 cm⁻¹, and nine tenths below 108, in a spectrum that reaches 287. Half is carried by free paths of over 3.2 nm, in modes that hold 2.1% of the heat capacity. Half is carried by phonons that are faster than 1.8 km/s, and half by those that live longer than 1.9 ps. These medians follow whichever modes still carry the heat, so more scattering can raise them.", "By frequency, in steps of 25 cm⁻¹ from zero, the shares of the heat are 21, 28, 25, 14, 3, 0, 0, 1 and 3%, with 4% above 225. By branch, counted from the lowest at each wavevector, the first 6 carry 13, 20, 17, 9, 7 and 5%, and the other 24 together 29%.", "These are the 8 modes with the largest shares of the heat on this mesh of 845 wavevectors, each with its number of equivalent wavevectors, its frequency, speed and lifetime, and their joint share: branch 2 at q = (1/13, 0, 1/5), ×6, 19 cm⁻¹, 2.3 km/s, 41 ps, 7.5%; branch 1 at q = (1/13, 0, 1/5), ×6, 17 cm⁻¹, 2.1 km/s, 36 ps, 5.6%; branch 3 at q = (0, 0, 1/5), ×2, 18 cm⁻¹, 4.2 km/s, 22 ps, 3.8%; branch 3 at q = (1/13, 0, 0), ×6, 26 cm⁻¹, 4.0 km/s, 4.0 ps, 2.8%; branch 2 at q = (0, 1/13, 2/5), ×6, 26 cm⁻¹, 2.3 km/s, 18 ps, 2.4%; branch 3 at q = (1/13, 1/13, 2/5), ×12, 39 cm⁻¹, 1.8 km/s, 11 ps, 1.6%; branch 3 at q = (0, 1/13, 1/5), ×6, 31 cm⁻¹, 3.7 km/s, 2.6 ps, 1.3%; branch 2 at q = (2/13, 0, 2/5), ×6, 35 cm⁻¹, 1.8 km/s, 15 ps, 1.2%. The modes nearest Γ also stand for the longer waves that the mesh misses, so their shares, and those of the lowest frequencies, depend on the mesh. The four-phonon rates are sampled at random, so the lifetime and share of a mode that is scattered mostly that way can be far off.", "It would be 30% higher without four-phonon scattering, 1% higher with one isotope of each element, and the same by relaxation times. Tunnelling between modes gives 31% of it, or 0.21 W/(m K), which is left out of the shares of the heat above. Our own correction for the longest sound waves, which phono3py's mesh samples poorly, gives 6% of the conductivity. In grains of 100 nm, whose walls scatter every phonon, it is 0.62 W/(m K), or 91% as much. That includes 0.21 W/(m K) of tunnelling, which was calculated again with the walls' scattering added to the modes' widths. Of the heat in those grains, tunnelling aside, half is carried below 56 cm⁻¹ and nine tenths below 123, and the lowest three branches carry 44%. With tunnelling, the conductivity within such a grain is 0.60 W/(m K) along a, 0.60 along b and 0.65 along c. Tunnelling isn't calculated again for the mean values without four-phonon scattering and with one isotope of each element, but is held at 0.21 W/(m K).", "By the fitted force constants, the lowest optical mode at Γ is 45 cm⁻¹, moving the atoms mostly perpendicular to c, with 85% of its kinetic energy on Sb (59% on Sb1 and 26% on Sb2) and 15% on Mg; and the lowest mode of the waves that double the cell, at A, is 18 cm⁻¹, moving the atoms mostly perpendicular to c, with 63% of its kinetic energy on Sb (43% on Sb2 and 20% on Sb1), 26% on Ba and 12% on Mg. Under 40 cm⁻¹ the fit can be off by tens of cm⁻¹, and can hide a weak instability. A mode can be low because its atoms are heavy, so these shares needn't show which atom is held most loosely.", "At 600 K its phonons are strongly damped. Heat then also shifts their frequencies, which is left out, and can change the value by a third or more.", "A separate calculation of its harmonic spectrum, by frozen waves, found no imaginary mode at its own wavevectors."]}, "run_times": {"this_property": ["Drawing of randomly displaced supercells: 1 s on 4 vCPUs (AMD EPYC).", "r²SCAN+rVV10 single point, 98 runs: from 7 s (40 atoms, 4 k-points) to 31 s (50 atoms, 20 k-points) on 16 vCPUs, summing to 19 min.", "r²SCAN+rVV10 single point, 2 runs (30 atoms, 4 k-points): 14 to 16 s each on 4 vCPUs (AMD EPYC).", "r²SCAN DFPT permittivity and Born charges with their ground state (10 atoms, 72 k-points, 484-point k-mesh for the density and further k-points of its own for the field's response): 78 s on 16 vCPUs (AMD EPYC).", "phono3py and FourPhonon, phonon Boltzmann transport with three-phonon scattering and randomly sampled four-phonon processes, after a fit of force constants to given forces (10 atoms, 845 three-phonon q-points): 4.3 min on 16 vCPUs (AMD EPYC).", "Together these used 6.7 vCPU-hours."]}}